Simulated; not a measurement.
{"formula": "Rb2CaPbBi2", "space_group": "Ibam", "property": "relaxed structure and formation energy", "method": {"name": "r²SCAN+rVV10", "program": "our DFT code"}, "notes": ["A learned potential took the relaxation's first steps, and DFT finished it. No distortion of lower symmetry was looked for, except any that an order of spins or orbitals brings, so the crystal may be unstable against one.", "The values with spin–orbit coupling rest on a further run, with no atom moved. All the others leave it out. In our tests on six compounds, our DFT code and VASP differed by 0.01 eV per atom on average in the coupling's effect on the formation energy.", "The hull is built from a list of measured and predicted phases of these elements, in the same method. Most of those were relaxed by a learned potential and then loosely by DFT, which in a few left the potential's cell as it was.", "Without spin–orbit coupling, which lowers free atoms of Tl, Pb, Bi and Po, the cohesive energy is too high.", "The formation energy is relative to bcc Rb, fcc Ca, fcc Pb and rhombohedral Bi.", "Our list of phases has no other structure of this formula, so none was compared.", "Its two gaps alone don't show whether spin–orbit coupling has inverted the bands.", "Without spin–orbit coupling, the gap in r²SCAN+rVV10 of a compound of Pb, Bi or Po can be far wider than the real one, as it is in PbTe and Bi₂Te₃.", "With spin–orbit coupling a gap in r²SCAN+rVV10 is usually too narrow, unless the bands are inverted, so it needn't be nearer the real one than the gap without."], "caution": "Some of these results are doubtful; see the notes after them.", "values": {"formation_energy_eV_per_atom": -0.604, "energy_above_hull_meV_per_atom": 26, "cohesive_energy_eV_per_atom": 2.62, "band_gap_eV": 0.41, "gap_is_direct": false, "least_direct_gap_eV": 0.51, "density_g_per_cm3": 5.55, "volume_Å3_per_atom": 41.73, "magnetic_order": "none", "formation_energy_with_spin_orbit_eV_per_atom": -0.593, "band_gap_with_spin_orbit_eV": 0.3, "least_direct_gap_with_spin_orbit_eV": 0.37, "dimensions_of_bonding": 3, "is_polar": false, "nearest_neighbours_Å": {"Ca–Bi": 3.21, "Pb–Bi": 3.3, "Rb–Bi": 3.79}, "neighbours": {"Rb": "5 Bi at 3.79 to 4.04 Å, 2 Pb at 4.01 Å, 2 Ca at 4.17 Å and 4 Rb (2 at 4.53 and 2 at 4.61 Å)", "Ca": "4 Bi at 3.21 Å, 2 Pb at 3.75 Å, 2 Ca at 3.83 Å and 4 Rb at 4.17 Å", "Pb": "4 Bi at 3.30 Å, 2 Ca at 3.75 Å, 2 Pb at 3.83 Å and 4 Rb at 4.01 Å", "Bi": "2 Ca at 3.21 Å, 2 Pb at 3.30 Å and 5 Rb at 3.79 to 4.04 Å"}, "lowest_mixture_of_other_formulas": [{"formula": "RbCaBi", "space_group": "P4/nmm", "share_of_atoms": 0.5, "formation_energy_eV_per_atom": -0.883, "structure_is_by_analogy": true}, {"formula": "RbPbBi", "space_group": "C222_1", "share_of_atoms": 0.5, "formation_energy_eV_per_atom": -0.377, "structure_is_from": "our own calculations"}], "energy_above_that_mixture_meV_per_atom": 26}, "structure": {"cell": {"a": 7.491, "b": 17.464, "c": 7.655}, "sites": [["Rb", "8j", 0.2264, 0.3231, 0], ["Ca", "4a", 0, 0, 0.25], ["Pb", "4b", 0.5, 0, 0.25], ["Bi", "8j", 0.2403, 0.1061, 0]], "relaxed_in": "r²SCAN+rVV10", "before_relaxation": {"source": "a calculated one from the Alexandria database", "space_group": "Ibam", "cell": {"a": 7.598, "b": 17.845, "c": 7.742}, "sites": [["Rb", "8j", 0.2274, 0.3231, 0], ["Ca", "4a", 0, 0, 0.25], ["Pb", "4b", 0.5, 0, 0.25], ["Bi", "8j", 0.2408, 0.105, 0]]}}, "notes_on_the_results": {"notes": ["With a gap as narrow as this crystal's, r²SCAN+rVV10 can put the wrong valley lowest, as it does in Ge.", "No moments survive from a start with parallel spins.", "The band gap is indirect, from a point near k = (0.54, 0.02, 0) to Γ. The least direct gap lies at a point near k = (0.55, 0, 0). Here k is in the reciprocal axes of the conventional cell."], "on_the_method": {"known_error": "On compounds with a large volume per atom in our tests, it missed measured formation enthalpies by 0.06 eV per atom and volumes by 1.7% on average. Its competing phases and elements may have used any of our builds. Put on one zero, their energies agreed within 0.13 meV per atom in nine of ten, but about one magnetic run in fifty ended in another state."}}, "run_times": {"relaxation_and_ground_state": ["The learned potential PET-MAD, first guess at the structure, which DFT may not use (12 atoms): 17 s on 4 vCPUs (AMD EPYC).", "Our DFT code, r²SCAN+rVV10 single point, 2 runs (12 atoms): 16 s (32 k-points) and 19 s (3×3×3 k-mesh, spin-polarised) on 4 vCPUs (Intel Xeon).", "Our DFT code, r²SCAN+rVV10 relaxation, 2 runs (12 atoms): 15 s (36 k-points, 6 steps) and 17 s (75 k-points, 2 steps) on 16 vCPUs (Intel Xeon).", "Our DFT code, r²SCAN+rVV10 single point with band energies (12 atoms, 48 k-points, bands at 77 k-points): 17 s on 16 vCPUs (Intel Xeon).", "Our DFT code, r²SCAN+rVV10 single point with band energies, 2 runs (12 atoms, 48 k-points): 25 s (bands at 12 k-points) and 27 s (bands at 10 k-points) on 4 vCPUs (Intel Xeon).", "Our DFT code, r²SCAN+rVV10+SOC single point with band energies, 2 runs (12 atoms, 32 k-points): 20 s (bands at 12 k-points) and 25 s (with a search for the band edges over many further k-points) on 16 vCPUs (Intel Xeon).", "Together these used 32 vCPU-minutes."]}}